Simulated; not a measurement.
{"property": "hyperfine couplings of a paramagnetic defect, as ESR and ENDOR would see them", "host": "monoclinic ZrO₂", "formula": "ZrO2", "defect": "Si on a site of Zr next to Ti on a site of Zr", "symbol": "Si_Zr–Ti_Zr", "charge": 1, "spin_S": "1/2", "method": "Every coupling is calculated by DFT, and not measured, in the plane-wave PAW program VASP 6.6.1 (a patched build), with the tensors as in Szász, Hornos, Marsman and Gali (Phys. Rev. B 88, 075202). Each is under its method's name: the screened hybrid HSE06; DD-PBE0, an unscreened hybrid with a share of 1/ε∞ = 0.206 of exact exchange (with ε∞ from r²SCAN in our DFT code); the meta-GGA r²SCAN; or the GGA PBEsol. With less exact exchange a trapped carrier tends to spread further. The cell has 144 sites, on r²SCAN's lattice from our DFT code, with the Γ point alone, a cutoff of 400 eV and the PAW files O, Si_GW, Ti_sv and Zr_sv_GW. The starting structure and the spin came from an earlier search over sites, shapes and spins, in r²SCAN and HSE06 in our DFT code. HSE06 relaxed it at that spin, aiming at forces under 0.05 eV/Å. Each method was then made self-consistent at that one structure and spin, from HSE06's orbitals. The contact term includes VASP's perturbative term for the core's polarisation at O and Ti, which VASP finds with a GGA's potential in every method. It leaves out the frozen core's polarisation at Si and Zr. The calculation is scalar-relativistic, with no spin–orbit coupling, and so has no g shift and no orbital term. It has no vibrations either. Nuclear spins, moments and abundances are from EasySpin's table, after Stone (IAEA INDC(NDS)-0658 and 0650).", "lab_check": "For nuclei other than transition-metal guests' own, the method passed its check against 73 measured couplings of 45 centres: HSE06's median error in a coupling's size was 7%, with 65 within 30%. DD-PBE0's was 7%, r²SCAN's 10% and PBEsol's 19%. HSE06's median error in 16 measured quadrupole couplings' sizes was 8%, and 58 of 71 centres had the point group of their source's model. Signs weren't checked, and many of the measured values were read from abstracts or from others' tables. Another 8 measured centres have no finished calculation.", "known_error": "In tests in HSE06 on a few centres, the largest coupling of the atom with the most spin changed by up to 7% in a cell twice as large (5 centres, in SiC, AlN, Si₃N₄ and HfO₂), by up to 3% with a higher cutoff and finer grids (9 centres), and by under 1% when relaxed further (10). In the first two of those tests, weaker couplings changed by up to 11% and 6%. All of those were at the Γ point. For five more centres in smaller cells of InGaZnO₄, In₂O₃ and ZnO, three of them at a mean-value point, the higher cutoff and finer grids changed none by over 4%. In narrower gaps the spin reaches further, and the errors are larger: for Se⁺ in Si, in PBEsol, 512 sites on a mesh changed the nearest Si's coupling by about 20%, and a weaker one by over a factor of two. Each PAW file was tested on a few small radicals or free ions, against all-electron X2C in PySCF in the same functional, with the coupling's operator by our own code. Each isotope below has VASP's error in a for the worst test with s-like spin, and for the worst with pure p or d spin, whose a comes from polarisation alone, where there was such a test. Those errors are percentages of the all-electron HSE06 value, and a positive one lies on the side away from zero. With p or d spin, much of r²SCAN's and PBEsol's difference from HSE06 in a is this error in the core's treatment, so b and the atoms' spins compare the functionals more fairly. The field gradients weren't tested in that way. Quadrupole couplings of B, Zn, Ga, Ge and In may be somewhat off. Searching 61 defects again, with three times the random moves, found a lower state at 7 of their 183 stable charges (4%).", "definitions": "Couplings are for H = S·A·I, with the state's whole spin S, and include the sign of the isotope's magnetic moment. The isotropic part a is the contact term. The axial part b is half of the dipolar principal value of largest size, so an axial tensor has a + 2b along its axis and a − b across it. At g = 2, 28.0 MHz splits a line by 1 mT. Vzz is the electric field gradient's principal value of largest size, and η is |Vxx − Vyy|/|Vzz|. In the methods other than HSE06, b and Vzz are from the principal values whose axes lie nearest to HSE06's. An atom's spin is the net spin, in electrons, of all the space that is nearer to it than to any other atom, so a vacancy's is shared among its neighbours. The parts by angular momentum are those within its PAW sphere, which misses much of a diffuse orbital and can take in some of a neighbour's. Places are in Å from the defect's middle. They and the axes are in the Cartesian frame of the primitive cell below. A small v is a vacancy.", "notes": ["The search met a lower state, at this charge or another, in which the host had rearranged further or another defect had formed. That state wasn't taken as a start.", "A small a of Zr is rough, and wasn't used in finding the point group. The couplings were calculated with VASP's fine grid doubled. "], "structure_in_HSE06": {"in_words": "One Si lies 0.59 Å from a 7-fold site of Zr, with 4 O at 1.64 to 1.68 Å. One Ti lies on a 7-fold site of Zr, with 6 O at 1.81 to 2.29 Å. Those two atoms are 4.23 Å apart.", "atoms_as_element_x_y_z_spin": ["Si 0.01 -1.63 -1.34 -0.01", "Ti -0.01 1.63 1.34 0.00", "O -1.17 -0.51 -1.54 0.01", "O -0.56 -2.96 -0.57 0.00", "O 1.17 -0.91 -0.37 0.41", "O -0.07 -2.14 -2.94 0.00", "O -1.02 2.95 2.04 0.00", "O -1.49 0.45 1.05 0.00", "O -0.62 2.15 -0.50 0.00", "O 1.60 2.44 0.38 0.00", "O 0.84 0.13 2.49 0.00", "O 1.27 2.61 2.98 0.00", "O 2.34 -2.81 -2.43 0.00", "O 1.88 -2.75 0.46 0.56", "O 1.84 0.16 -2.65 0.01", "Zr -1.91 -1.09 -3.55 0.00"]}, "spin_on_all_atoms_by_element": {"HSE06": {"O": 1.03, "Si": -0.01, "Ti": 0.0, "Zr": -0.02}, "DD-PBE0": {"O": 1.02, "Si": 0.0, "Ti": 0.0, "Zr": -0.02}, "r²SCAN": {"O": 1.02, "Si": -0.01, "Ti": 0.0, "Zr": -0.02}, "PBEsol": {"O": 1.01, "Si": 0.0, "Ti": 0.0, "Zr": -0.01}}, "isotopes": {"²⁹Si": {"I": "1/2", "γ/2π_MHz/T": -8.465, "natural_abundance_percent": 4.6832, "tests_on_radicals": {"with s-like spin": {"all_electron_a_in_HSE06_MHz": -416, "VASP's_error_percent": {"HSE06": 1, "r²SCAN": -5, "PBEsol": 2}}, "with pure p spin": {"all_electron_a_in_HSE06_MHz": -145, "VASP's_error_percent": {"HSE06": 3, "r²SCAN": -15, "PBEsol": 8}}, "VASP's_error_in_b_in_HSE06_percent": -1}}, "⁴⁷Ti": {"I": "5/2", "γ/2π_MHz/T": -2.404, "Q_barn": 0.302, "natural_abundance_percent": 7.44, "tests_on_radicals": {"with pure d spin": {"all_electron_a_in_HSE06_MHz": 54.8, "VASP's_error_percent": {"HSE06": 21, "r²SCAN": -7}}, "with s-like spin": {"all_electron_a_in_HSE06_MHz": -40.1, "VASP's_error_percent": {"HSE06": -18, "r²SCAN": 28, "PBEsol": -20}}, "VASP's_error_in_b_in_HSE06_percent": 6}}, "¹⁷O": {"I": "5/2", "γ/2π_MHz/T": -5.774, "Q_barn": -0.0256, "natural_abundance_percent": 0.038, "tests_on_radicals": {"with s-like spin": {"all_electron_a_in_HSE06_MHz": -275, "VASP's_error_percent": {"HSE06": 3, "r²SCAN": 15, "PBEsol": 6}}, "with pure p spin": {"all_electron_a_in_HSE06_MHz": -58.8, "VASP's_error_percent": {"HSE06": 5, "r²SCAN": 69, "PBEsol": 19}}, "VASP's_error_in_b_in_HSE06_percent": 2}}, "⁹¹Zr": {"I": "5/2", "γ/2π_MHz/T": -3.975, "Q_barn": -0.176, "natural_abundance_percent": 11.22, "tests_on_radicals": {"with pure d spin": {"all_electron_a_in_HSE06_MHz": 241, "VASP's_error_percent": {"HSE06": 16, "r²SCAN": 58}}, "with s-like spin": {"all_electron_a_in_HSE06_MHz": -255, "VASP's_error_percent": {"HSE06": -12, "r²SCAN": -9, "PBEsol": -10}}, "VASP's_error_in_b_in_HSE06_percent": 0}}}, "about_the_shells": "No symmetry was imposed on the runs. The approximate point group has those of the crystal's operations that keep the nearby atoms within 0.07 Å (0.2 Å in a flexible network, if its bonds match), and the main spins and their couplings within 15%, in HSE06 or on a mesh if one was run. Spins and tensors are averaged over it, since the supercell and its k-point often have less symmetry than the defect. Where they split like nuclei by more than that, the group found is too low. A shell is the nuclei of one element that lie about as far from the defect's middle and whose principal values match within about 5% of the largest, by symmetry or by chance. Its values are their mean, and its place, neighbours and axis are those of one of them. Only the defect's own atoms, those with the most spin and the most strongly coupled are given, and none that lies nearly as close to the defect's image in the next cell. The values are for one frozen structure, whose spin can be gathered on fewer atoms than ESR finds. A real centre that hops or tunnels between like distortions shows their average, and one on another of the host's sites may differ.", "approximate_point_group": "C1", "shells": [{"nucleus": "²⁹Si", "count": 1, "role": "the defect's own", "place_Å": "0.01 -1.63 -1.35", "from_the_nearest_atom_with_the_most_spin_Å": 2.83, "neighbours": "4 O at 1.64 to 1.68 Å", "spin_on_each_atom": {"HSE06": -0.005, "DD-PBE0": -0.004, "r²SCAN": -0.005, "PBEsol": -0.002}, "spin_in_its_sphere_in_HSE06": {"s": -0.002, "p": -0.004, "d": 0.001}, "isotropic_a_MHz": {"HSE06": 19.4, "DD-PBE0": 18.7, "r²SCAN": 20.4, "PBEsol": 17.3}, "axial_b_MHz": {"HSE06": 0.68, "DD-PBE0": 0.7, "r²SCAN": 0.66, "PBEsol": 0.77}, "principal_values_in_HSE06_MHz": [20.8, 19.1, 18.3], "axis_of_b_in_HSE06": "0.80 -0.08 -0.59"}, {"nucleus": "⁴⁷Ti", "count": 1, "role": "the defect's own", "place_Å": "-0.01 1.63 1.35", "from_the_nearest_atom_with_the_most_spin_Å": 4.85, "neighbours": "6 O at 1.81 to 2.29 Å", "spin_on_each_atom": {"HSE06": 0.0, "DD-PBE0": 0.0, "r²SCAN": 0.0, "PBEsol": 0.0}, "isotropic_a_MHz": {"HSE06": 0.09, "DD-PBE0": 0.09, "r²SCAN": 0.11, "PBEsol": 0.07}, "core's_part_of_a_in_HSE06_MHz": -0.01, "axial_b_MHz": {"HSE06": -0.07, "DD-PBE0": -0.07, "r²SCAN": -0.07, "PBEsol": -0.08}, "principal_values_in_HSE06_MHz": [0.17, 0.15, -0.05], "axis_of_b_in_HSE06": "-0.35 0.85 0.39", "quadrupole_coupling_eQVzz/h_MHz": {"HSE06": 33.9, "DD-PBE0": 33.7, "r²SCAN": 33.6, "PBEsol": 32.2}, "η_in_HSE06": 0.39}, {"nucleus": "¹⁷O", "count": 1, "role": "the one with the most spin in HSE06", "place_Å": "1.88 -2.75 0.46", "neighbours": "3 Zr at 2.12 to 2.24 Å and 1 O at 2.14 Å", "spin_on_each_atom": {"HSE06": 0.558, "DD-PBE0": 0.548, "r²SCAN": 0.531, "PBEsol": 0.486}, "spin_in_its_sphere_in_HSE06": {"s": 0.014, "p": 0.474}, "isotropic_a_MHz": {"HSE06": -80.8, "DD-PBE0": -75.4, "r²SCAN": -105, "PBEsol": -55.0}, "core's_part_of_a_in_HSE06_MHz": 77.0, "axial_b_MHz": {"HSE06": -89.4, "DD-PBE0": -87.8, "r²SCAN": -85.2, "PBEsol": -75.7}, "principal_values_in_HSE06_MHz": [-260, 8.86, 8.21], "axis_of_b_in_HSE06": "-0.40 0.72 -0.56", "quadrupole_coupling_eQVzz/h_MHz": {"HSE06": -8.27, "DD-PBE0": -8.08, "r²SCAN": -7.67, "PBEsol": -6.68}, "η_in_HSE06": 0.06}, {"nucleus": "¹⁷O", "count": 1, "place_Å": "1.17 -0.91 -0.37", "from_the_nearest_atom_with_the_most_spin_Å": 2.14, "neighbours": "1 Si at 1.67 Å and 2 Zr at 2.46 to 2.64 Å", "spin_on_each_atom": {"HSE06": 0.405, "DD-PBE0": 0.406, "r²SCAN": 0.401, "PBEsol": 0.393}, "spin_in_its_sphere_in_HSE06": {"s": 0.012, "p": 0.349}, "isotropic_a_MHz": {"HSE06": -74.6, "DD-PBE0": -69.9, "r²SCAN": -89.7, "PBEsol": -52.1}, "core's_part_of_a_in_HSE06_MHz": 57.2, "axial_b_MHz": {"HSE06": -66.9, "DD-PBE0": -66.8, "r²SCAN": -65.7, "PBEsol": -62.0}, "principal_values_in_HSE06_MHz": [-208, -8.27, -7.09], "axis_of_b_in_HSE06": "-0.36 0.86 -0.37", "quadrupole_coupling_eQVzz/h_MHz": {"HSE06": 6.73, "DD-PBE0": 6.69, "r²SCAN": 6.43, "PBEsol": 6.21}, "η_in_HSE06": 0.35}, {"nucleus": "⁹¹Zr", "count": 1, "place_Å": "2.40 -1.14 1.74", "from_the_nearest_atom_with_the_most_spin_Å": 2.12, "neighbours": "7 O at 2.02 to 2.46 Å", "spin_on_each_atom": {"HSE06": -0.015, "DD-PBE0": -0.014, "r²SCAN": -0.014, "PBEsol": -0.011}, "spin_in_its_sphere_in_HSE06": {"s": -0.002, "p": -0.001, "d": -0.01}, "isotropic_a_MHz": {"HSE06": 13.0, "DD-PBE0": 11.6, "r²SCAN": 10.9, "PBEsol": 9.11}, "axial_b_MHz": {"HSE06": 0.73, "DD-PBE0": 0.67, "r²SCAN": 0.68, "PBEsol": 0.42}, "principal_values_in_HSE06_MHz": [14.5, 12.8, 11.8], "axis_of_b_in_HSE06": "0.47 0.09 0.88", "quadrupole_coupling_eQVzz/h_MHz": {"HSE06": 37.6, "DD-PBE0": 37.7, "r²SCAN": 37.5, "PBEsol": 37.8}, "η_in_HSE06": 0.85}, {"nucleus": "¹⁷O", "count": 1, "place_Å": "3.62 -4.87 0.99", "from_the_nearest_atom_with_the_most_spin_Å": 2.79, "neighbours": "3 Zr at 2.03 to 2.21 Å", "spin_on_each_atom": {"HSE06": 0.023, "DD-PBE0": 0.025, "r²SCAN": 0.03, "PBEsol": 0.038}, "spin_in_its_sphere_in_HSE06": {"s": 0.001, "p": 0.02}, "isotropic_a_MHz": {"HSE06": -4.38, "DD-PBE0": -4.19, "r²SCAN": -6.13, "PBEsol": -3.52}, "core's_part_of_a_in_HSE06_MHz": 3.36, "axial_b_MHz": {"HSE06": -4.16, "DD-PBE0": -4.33, "r²SCAN": -5.19, "PBEsol": -5.91}, "principal_values_in_HSE06_MHz": [-12.7, -0.29, -0.15], "axis_of_b_in_HSE06": "-0.64 0.77 0.04", "quadrupole_coupling_eQVzz/h_MHz": {"HSE06": -0.56, "DD-PBE0": -0.53, "r²SCAN": -0.46, "PBEsol": -0.5}, "η_in_HSE06": 0.25}, {"nucleus": "⁹¹Zr", "count": 1, "place_Å": "0.16 -3.75 1.35", "from_the_nearest_atom_with_the_most_spin_Å": 2.18, "neighbours": "7 O at 2.04 to 2.28 Å", "spin_on_each_atom": {"HSE06": -0.003, "DD-PBE0": -0.003, "r²SCAN": -0.003, "PBEsol": -0.001}, "spin_in_its_sphere_in_HSE06": {"s": -0.001, "d": -0.004}, "isotropic_a_MHz": {"HSE06": 5.79, "DD-PBE0": 5.42, "r²SCAN": 5.57, "PBEsol": 5.73}, "axial_b_MHz": {"HSE06": -0.94, "DD-PBE0": -0.95, "r²SCAN": -1.0, "PBEsol": -1.0}, "principal_values_in_HSE06_MHz": [6.98, 6.49, 3.9], "axis_of_b_in_HSE06": "0.98 -0.19 0.01", "quadrupole_coupling_eQVzz/h_MHz": {"HSE06": -31.0, "DD-PBE0": -31.0, "r²SCAN": -30.7, "PBEsol": -30.8}, "η_in_HSE06": 0.2}, {"nucleus": "⁹¹Zr", "count": 1, "place_Å": "2.85 -4.17 -0.97", "from_the_nearest_atom_with_the_most_spin_Å": 2.24, "neighbours": "7 O at 2.04 to 2.27 Å", "spin_on_each_atom": {"HSE06": -0.004, "DD-PBE0": -0.003, "r²SCAN": -0.004, "PBEsol": -0.003}, "spin_in_its_sphere_in_HSE06": {"s": -0.001, "d": -0.003}, "isotropic_a_MHz": {"HSE06": 6.11, "DD-PBE0": 5.32, "r²SCAN": 5.65, "PBEsol": 5.18}, "axial_b_MHz": {"HSE06": 0.29, "DD-PBE0": 0.28, "r²SCAN": 0.3, "PBEsol": 0.23}, "principal_values_in_HSE06_MHz": [6.69, 6.04, 5.58], "axis_of_b_in_HSE06": "0.72 -0.68 0.17", "quadrupole_coupling_eQVzz/h_MHz": {"HSE06": 19.9, "DD-PBE0": 19.7, "r²SCAN": 19.0, "PBEsol": 18.8}, "η_in_HSE06": 0.76}], "agreement_between_methods": {"about": "Each is against HSE06. The overlap is 1 − Σ|s − s′|/Σ(|s| + |s′|) over all atoms, and is 1 where their spins are the same. The counts and the mean are over the shells above that have a principal value of 5 MHz or more in HSE06, and the mean is of the changes' sizes, in the principal value whose axis lies nearest to that of HSE06's largest. DD-PBE0 has nearly HSE06's share of exact exchange in this host, so their agreement is little test.", "DD-PBE0": {"overlap_of_the_atoms'_spins": 0.99, "shells_with_the_same_sign_of_a": "7 of 7", "same_strongest_shell": true, "mean_change_in_the_largest_principal_value_percent": 5}, "r²SCAN": {"overlap_of_the_atoms'_spins": 0.97, "shells_with_the_same_sign_of_a": "7 of 7", "same_strongest_shell": true, "mean_change_in_the_largest_principal_value_percent": 10}, "PBEsol": {"overlap_of_the_atoms'_spins": 0.92, "shells_with_the_same_sign_of_a": "7 of 7", "same_strongest_shell": true, "mean_change_in_the_largest_principal_value_percent": 16}}, "host_crystal": {"space_group": "P2_1/c", "primitive_cell_Å": ["5.1534 0.0000 -0.0098", "0.0000 5.2249 0.0000", "-0.8617 0.0000 5.2606"], "supercell_matrix": [[-1, -2, -1], [1, -2, 1], [-2, 1, 1]], "nearest_image_Å": 12.5}, "run_times": ["a rough start in PBEsol or PBEsol+U, an HSE06 relaxation, and the couplings in HSE06 and then in the three other methods, in VASP (144 atoms): 10,170 s on 16 vCPUs (AMD EPYC)."]}